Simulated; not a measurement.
{"formula": "BaBi3Fe3TiO12", "space_group": "R3", "property": "lattice thermal conductivity", "of": {"temperature_K": 300}, "method": {"name": "the phonons' Boltzmann equation with three-phonon, four-phonon and isotope scattering but none by spins, and wave-like tunnelling between branches, on forces from r²SCAN+U", "program": "The DFT code, phono3py 4.13 and FourPhonon 1.3, with our own scripts for the force constants", "known_error": "In our test of r²SCAN near 300 K on 7 crystals with such strongly damped phonons, it was typically a factor of 1.4 from the measured value, and mostly too low. None of those was a metal or a magnet, or held hydrogen."}, "notes": ["The crystal is taken as perfectly ordered, and any mixing of its elements on one kind of site, as in a solid solution, would usually lower the conductivity, and greatly if their masses differ widely.", "The conductivity is a mean over directions, for the perfect lattice as it is at 0 K, whether or not that survives to this temperature.", "The force constants were fitted to the forces in 48 randomly displaced supercells, with Born charges found by perturbation theory with PBEsol+U, on the crystal as relaxed in that, with a U of 3.5 eV on Fe.", "The forces are those of the antiferromagnetic state that was calculated, at 0 K. Heat that the spins carry is left out, and so is their scattering of phonons. That scattering would lower the lattice's part, above all where the spins are disordered. In our test at 300 K, MnF₂, MnO and MnTe, and NiO and Fe₂O₃ with a U, came out at 0.7 to 1.4 times their measured conductivities, but Cr₂O₃ at 3.4 times.", "The strongest bonds set the cubic forces' share, which says little of a loosely held atom.", "The carriers' medians are weighted by the heat that each mode carries, and that of the free path needn't be the product of the other two. These medians follow whichever modes still carry the heat, so more scattering can raise them.", "Branches are counted from the lowest at each wavevector.", "The phonons' mesh has 441 wavevectors, and a listed mode's share of the heat is that of all its equivalent wavevectors together. The modes nearest Γ also stand for the longer waves that the mesh misses, so their shares, and those of the lowest frequencies, depend on the mesh. The four-phonon rates are sampled at random, so the lifetime and share of a mode that is scattered mostly that way can be far off.", "Tunnelling between branches is in the conductivity, and is left out of the shares of the heat and of the medians.", "An element's sites are numbered in the order in which the structure lists them.", "The heat capacity and the diffusivity too are the vibrations' alone.", "Wavevectors q are in the reciprocal axes of the conventional cell.", "The vibrations are calculated without spin–orbit coupling, which can shift them with such heavy atoms.", "The remaining notes are on the crystal's structure and ground state.", "In our tests on oxides, the gap in r²SCAN with a U missed measured ones by 0.5 eV on average, and was about as often too wide as too narrow.", "r²SCAN+U can choose the wrong magnetic order, or give one to a crystal that really has none."], "caution": "Some of these results are doubtful; see the notes after them.", "values": {"conductivity_W_per_m_K": 1.9, "conductivity_by_axis_W_per_m_K": {"a": 1.8, "b": 1.8, "c": 2.0}, "isotopically_pure_conductivity_W_per_m_K": 1.9, "conductivity_in_100_nm_grains_W_per_m_K": 1.5, "conductivity_by_axis_within_one_100_nm_grain_W_per_m_K": {"a": 1.6, "b": 1.6, "c": 1.4}, "frequency_below_which_heat_is_carried_in_100_nm_grains_cm-1": {"50%": 50, "90%": 215}, "percent_of_heat_by_the_lowest_three_branches_in_100_nm_grains": 56, "lattice_thermal_diffusivity_mm2_per_s": 0.71, "isochoric_heat_capacity_MJ_per_m3_K": 2.66, "heat_carriers": {"median_free_path_nm": 29, "median_speed_km_per_s": 2.5, "median_lifetime_ps": 11, "percent_of_heat_capacity_that_carries_half_the_heat": 0.28}, "frequency_below_which_heat_is_carried_cm-1": {"50%": 39, "90%": 165}, "percent_of_heat_by_frequency_cm-1": {"0 to 50": 62, "50 to 100": 25, "100 to 150": 2, "150 to 200": 3, "200 to 250": 2, "250 to 300": 2, "over 300": 3}, "percent_of_heat_by_branch": {"1": 19, "2": 30, "3": 17, "4": 8, "5": 4, "6": 2, "7 to 60": 20}, "modes_that_carry_the_most_heat": [{"branch": 3, "at": "q = (0, 0, 1/3)", "equivalent_wavevectors": 2, "frequency_cm-1": 21, "speed_km_per_s": 5.2, "lifetime_ps": 94, "percent_of_heat": 10.8}, {"branch": 2, "at": "q = (1/7, 0, 1/3)", "equivalent_wavevectors": 6, "frequency_cm-1": 32, "speed_km_per_s": 2.8, "lifetime_ps": 21, "percent_of_heat": 5.6}, {"branch": 1, "at": "q = (1/7, 0, 0)", "equivalent_wavevectors": 6, "frequency_cm-1": 26, "speed_km_per_s": 2.7, "lifetime_ps": 20, "percent_of_heat": 5.5}, {"branch": 2, "at": "q = (1/7, 0, 0)", "equivalent_wavevectors": 6, "frequency_cm-1": 27, "speed_km_per_s": 2.5, "lifetime_ps": 22, "percent_of_heat": 5.4}, {"branch": 2, "at": "q = (0, 1/7, 1/3)", "equivalent_wavevectors": 6, "frequency_cm-1": 29, "speed_km_per_s": 2.6, "lifetime_ps": 22, "percent_of_heat": 5.0}, {"branch": 2, "at": "q = (0, 1/7, 2/3)", "equivalent_wavevectors": 6, "frequency_cm-1": 37, "speed_km_per_s": 2.8, "lifetime_ps": 19, "percent_of_heat": 3.7}, {"branch": 2, "at": "q = (1/7, 0, 2/3)", "equivalent_wavevectors": 6, "frequency_cm-1": 39, "speed_km_per_s": 2.6, "lifetime_ps": 20, "percent_of_heat": 3.5}, {"branch": 1, "at": "q = (1/7, 0, 1/3)", "equivalent_wavevectors": 6, "frequency_cm-1": 31, "speed_km_per_s": 2.5, "lifetime_ps": 16, "percent_of_heat": 3.5}], "heat_capacity_weighted_anharmonic_linewidth_percent_of_frequency": 4.8, "cubic_forces_at_classical_thermal_displacements_percent_of_harmonic": 15, "four_phonon_percent_of_heat_carrying_phonons_scattering": 26, "tunnelling_percent_of_conductivity": 33}, "structure": {"cell": {"a": 5.623, "c": 27.9}, "sites": [["Ba", "3a", 0, 0, 0.0004], ["Bi", "3a", 0, 0, 0.2341], ["Bi", "3a", 0, 0, 0.4846], ["Bi", "3a", 0, 0, 0.7337], ["Fe", "3a", 0, 0, 0.1264], ["Fe", "3a", 0, 0, 0.3748], ["Fe", "3a", 0, 0, 0.877], ["Ti", "3a", 0, 0, 0.6197], ["O", "9b", 0.0037, 0.4444, 0.2555], ["O", "9b", 0.1135, 0.7621, 0.8428], ["O", "9b", 0.1238, 0.3475, 0.0918], ["O", "9b", 0.1543, 0.7997, 0.3422]], "relaxed_in": "r²SCAN+U (U = 2.5 eV on Fe and 1.4 eV on Ti)", "starting_structure": "a calculated one from the Materials Project"}, "ground_state": {"method": "r²SCAN+U", "program": "dft", "energy_above_hull_meV_per_atom": 20, "magnetic_order": "antiferromagnetic"}, "notes_on_the_results": {"notes": ["The conductivity would be 27% higher without four-phonon scattering, and unchanged in the relaxation-time approximation.", "Our own correction for the longest sound waves, which phono3py's mesh samples poorly, gives 6% of the conductivity.", "The grains' walls are taken to scatter every phonon. The conductivity in grains includes 0.62 W/(m K) of tunnelling, which was calculated again with the walls' scattering added to the modes' widths. The values by axis within one grain include tunnelling.", "Tunnelling isn't calculated again for the mean values without four-phonon scattering and with one isotope of each element, but is held at 0.62 W/(m K).", "By the fitted force constants, the lowest optical mode at Γ is 50 cm⁻¹, moving the atoms mostly perpendicular to c, with 82% of its kinetic energy on Bi (41% on Bi1 and 35% on Bi3); and the lowest mode of the waves that double the cell, at q = (0, 0, 3/2), is 33 cm⁻¹, moving the atoms mostly perpendicular to c, with 70% of its kinetic energy on Bi (27% on Bi3 and 23% on Bi2) and 10% on Fe. Under 40 cm⁻¹ the fit can be off by tens of cm⁻¹, and can hide a weak instability. A mode can be low because its atoms are heavy, so these shares needn't show which atom is held most loosely.", "At 300 K its phonons are strongly damped. Heat then also shifts their frequencies, which is left out, and can change the value by a third or more.", "A separate calculation of its harmonic spectrum, by frozen waves, found no imaginary mode at its own wavevectors."]}, "run_times": {"this_property": ["Drawing of randomly displaced supercells: 6 s on 4 vCPUs (AMD EPYC).", "r²SCAN+U single point, 25 runs (spin-polarised): from 43 s (160 atoms, 4 k-points) to 4.1 min (200 atoms, 3 k-points) on 16 vCPUs, summing to 40 min.", "r²SCAN+U single point, 20 runs (spin-polarised): from 73 s (120 atoms, 3 k-points) to 7.3 min (160 atoms, 3 k-points) on 4 vCPUs, summing to 62 min.", "r²SCAN+U single point, 7 runs (spin-polarised): from 5 s (160 atoms, 4 k-points) to 7 s (200 atoms, 3 k-points) on one H100 GPU, summing to 44 s.", "PBEsol+U single point, 2 runs (40 atoms, spin-polarised): 11 s (16 k-points) and 42 s (98 k-points) on 4 vCPUs (Intel Xeon 6975P-C).", "PBEsol+U relaxation (40 atoms, 16 k-points, spin-polarised, 8 steps): 70 s on 4 vCPUs (Intel Xeon Platinum 8488C).", "PBEsol+U single point with band energies (40 atoms, 98 k-points, bands at 45 k-points, spin-polarised): 2.2 min on 4 vCPUs (Intel Xeon 6975P-C).", "PBEsol+U single point with band energies (40 atoms, 98 k-points, bands at 26 k-points, spin-polarised): 31 s on 16 vCPUs (AMD EPYC).", "PBEsol+U DFPT permittivity and Born charges with their ground state (40 atoms, 49 k-points, further k-points of its own for the field's response, spin-polarised): 89 s on 16 vCPUs (AMD EPYC).", "phono3py and FourPhonon, phonon Boltzmann transport with three-phonon scattering and randomly sampled four-phonon processes, after a fit of force constants to given forces (20 atoms, 441 three-phonon q-points): 10 min on 16 vCPUs (AMD EPYC).", "Together these used 18 vCPU-hours and 44 s of an H100."]}}